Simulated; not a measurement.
{"formula": "ZrGeSe3S", "space_group": "Cmc2_1", "property": "effective masses", "method": {"name": "r²SCAN+rVV10 without spin–orbit coupling or phonons, as the bare bands' conductivity masses, averaged over each edge's carriers at 300 K", "program": "The DFT code and BoltzTraP2 26.3.1", "known_error": "In our tests against HSE06 with spin–orbit coupling, r²SCAN's mean masses were 8% off for the electrons of 12 semiconductors and 13% off for the holes of nine, which were mostly too light."}, "notes": ["The layers lie in the ac plane.", "A carrier's mass is the harmonic mean over directions.", "The distance to the next band is the least at one k-point, among the states within 0.1 eV of the edge.", "Coordinates of k are in the reciprocal axes of the conventional cell."], "caution": "The crystal's structure or ground state is in some doubt; see the notes after the results.", "structure": {"cell": {"a": 3.7, "b": 14.891, "c": 10.46}, "sites": [["Zr", "4a", 0, 0.1506, 0], ["Ge", "4a", 0, 0.2769, 0.2042], ["Se", "4a", 0, 0.1158, 0.7324], ["Se", "4a", 0, 0.2228, 0.4255], ["Se", "4a", 0, 0.4842, 0.4804], ["S", "4a", 0, 0.4042, 0.6603]], "relaxed_in": "r²SCAN+rVV10", "starting_structure": "a calculated one from the Open Quantum Materials Database"}, "values": {"electron_mass_mₑ": 0.64, "electron_masses_by_direction_mₑ": {"along a": 0.34, "along b": 0.98, "along c": 1.4}, "electron_mass_within_layers_mₑ": 0.54, "electron_density_of_states_mass_mₑ": 1.1, "effective_density_of_conduction_states_at_300_K_per_cm3": 3.1e+19, "conduction_bottom_at": "zone-boundary point k = (0, 0, 0.5)", "distance_to_the_next_conduction_band_eV": 0.0, "hole_mass_mₑ": 0.58, "hole_masses_by_direction_mₑ": {"along c": 0.31, "along b": 0.95, "along a": 1.1}, "hole_mass_within_layers_mₑ": 0.49, "hole_density_of_states_mass_mₑ": 0.67, "effective_density_of_valence_states_at_300_K_per_cm3": 1.4e+19, "valence_top_at": "zone-boundary point k = (0, 1, 0)", "distance_to_the_next_valence_band_eV": 0.53}, "ground_state": {"method": "r²SCAN+rVV10", "program": "dft", "energy_above_hull_meV_per_atom": 52, "magnetic_order": "none"}, "notes_on_the_results": {"notes": ["Two bands meet at the conduction bottom.", "The remaining notes are on the crystal's structure and ground state.", "At its size, the gap in r²SCAN+rVV10 is typically 20 to 40% too narrow, by our tests, and can be under half the real one."]}, "run_times": {"this_property": ["r²SCAN+rVV10 single point with band energies, 6 runs (12 atoms, 96 k-points): from 12 s (bands at 48 k-points) to 44 s (bands at 320 k-points) on 16 vCPUs (AMD EPYC), summing to 3.1 min.", "r²SCAN+rVV10 single point with band energies (12 atoms, 96 k-points, bands at 1 k-point): 31 s on 4 vCPUs (AMD EPYC).", "BoltzTraP2, band interpolation and Boltzmann transport (12 atoms, 3 bands, 577 irreducible k-points): 14 s on 4 vCPUs (AMD EPYC).", "Together these used 53 vCPU-minutes."]}}